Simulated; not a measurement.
{"formula": "SrAsP2", "space_group": "C2/m", "property": "relaxed structure and formation energy", "method": {"name": "r²SCAN", "program": "dft", "known_error": "On compounds other than oxides and halides in our tests, it missed measured formation enthalpies by 0.06 eV per atom and volumes by 1.6% on average. Its competing phases and elements may have used any of our builds. Put on one zero, their energies agreed within 0.13 meV per atom in nine of ten, but about one magnetic run in fifty ended in another state."}, "notes": ["A learned potential took the relaxation's first steps, and DFT finished it. No distortion of lower symmetry was looked for, except any that an order of spins or orbitals brings, so the crystal may be unstable against one.", "The hull is built from a list of measured and predicted phases of these elements, in the same method. Most of those were relaxed by a learned potential and then loosely by DFT, which in a few left the potential's cell as it was.", "Our list of phases has no other structure of this formula, so none was compared."], "caution": "Some of these results are doubtful; see the notes after them.", "structure": {"cell": {"a": 9.352, "b": 7.482, "c": 5.803, "beta": 113.03}, "sites": [["Sr", "4i", 0.1572, 0, 0.3424], ["As", "4i", 0.4945, 0, 0.2107], ["P", "8j", 0.1474, 0.2391, 0.8196]], "relaxed_in": "r²SCAN", "before_relaxation": {"source": "a calculated one from the Open Quantum Materials Database", "space_group": "C2/m", "cell": {"a": 9.387, "b": 7.475, "c": 5.789, "beta": 113}, "sites": [["Sr", "4i", 0.1573, 0, 0.34], ["As", "4i", 0.4967, 0, 0.2162], ["P", "8j", 0.1479, 0.2364, 0.8183]]}}, "values": {"formation_energy_eV_per_atom": -0.732, "energy_above_hull_meV_per_atom": 35, "cohesive_energy_eV_per_atom": 3.59, "band_gap_eV": 0.0, "states_at_fermi_level_per_eV_per_atom": 0.03, "unenhanced_sommerfeld_coefficient_mJ_per_K2_per_mol_of_atoms": 0.06, "density_g_per_cm3": 3.99, "volume_Å3_per_atom": 23.36, "magnetic_order": "none", "dimensions_of_bonding": 3, "is_polar": false, "nearest_neighbours_Å": {"P–P": 2.23, "As–P": 2.33, "Sr–P": 3.06}, "neighbours": {"Sr": "8 P at 3.06 to 3.49 Å and 1 As at 3.28 Å [1 more As at 3.52 Å]", "As": "2 P at 2.33 Å, 1 As at 2.49 Å and 1 Sr at 3.28 Å", "P": "1 P at 2.23 Å, 1 As at 2.33 Å (P–P–As 105°) and 4 Sr at 3.06 to 3.49 Å"}, "shortest_distances_of_other_pairs_Å": {"Sr–Sr": 3.91}, "lowest_mixture_of_other_formulas": [{"formula": "SrP3", "space_group": "C2/m", "share_of_atoms": 0.667, "formation_energy_eV_per_atom": -0.784, "structure_is_from": "the Materials Project"}, {"formula": "SrAs3", "space_group": "C2/m", "share_of_atoms": 0.333, "formation_energy_eV_per_atom": -0.731, "structure_is_from": "the Materials Project"}], "energy_above_that_mixture_meV_per_atom": 35}, "notes_on_the_results": {"notes": ["The states at the Fermi level are averaged over about 0.1 eV. Its bands overlap so little that this average may be what gives it most of them, so they and the Sommerfeld coefficient are only rough.", "Through its 8 P, Sr shares faces with 2 Sr, edges with 6 Sr, and corners with 4 Sr. That count leaves out As.", "The formation energy is relative to fcc Sr (ferromagnetic in r²SCAN, unlike the real metal; the moments lower that metal by about 8 meV per Sr atom), black As (not its usual form) and black P (measured enthalpies usually start from red P or else from white P, which lies higher).", "No moments survive from a start with parallel spins.", "It has no gap, as the valence and conduction bands overlap, by at least 0.07 eV.", "Its bands, in r²SCAN, touch or overlap only slightly, and that functional can close a real gap."]}, "run_times": {"relaxation_and_ground_state": ["The learned potential PET-MAD, first guess at the structure, which DFT may not use (8 atoms): 11 s on 4 vCPUs (AMD EPYC).", "r²SCAN single point, 3 runs (8 atoms): from 7 s (48 k-points, spin-polarised) to 15 s (175 k-points, spin-polarised, light settings) on 4 vCPUs (AMD EPYC), summing to 31 s.", "r²SCAN single point (8 atoms, 490 k-points): 9 s on 16 vCPUs (AMD EPYC).", "r²SCAN relaxation, 2 runs (8 atoms): 7 s (105 k-points, 8 steps) and 10 s (245 k-points, 5 steps) on 16 vCPUs (AMD EPYC).", "r²SCAN single point with band energies, 2 runs (8 atoms, 252 k-points): 12 s (bands at 319 k-points) and 22 s (bands at 1,151 k-points) on 16 vCPUs (AMD EPYC).", "r²SCAN single point with band energies, 2 runs (8 atoms, 252 k-points): 15 s (bands at 20 k-points) and 16 s (bands at 15 k-points) on 4 vCPUs (AMD EPYC).", "Together these used 21 vCPU-minutes."]}}